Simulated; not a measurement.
{"formula": "SrGdAgS3", "space_group": "C2/m", "property": "electric field gradients and quadrupole couplings", "method": {"name": "r²SCAN", "program": "dft", "known_error": "In our tests on 74 crystals, none a known magnet or with a U, 83 quadrupole couplings lay typically 10% from the measured ones, but small ones can be far off, and in four salts with nearly degenerate d orbitals Fe's Mössbauer splittings were mostly 1.6 to 3 times too large."}, "notes": ["The gradients are for atoms at rest. Vzz is the tensor's principal value of largest size. A coupling is the size of eQVzz/h, for the isotope's tabulated quadrupole moment Q (Stone, IAEA, INDC(NDS)-0833, 2021). A site's number counts its element's sites in the structure's order.", "Spin–orbit coupling is left out, which can move the gradients at and beside Gd. In our tests it moved some heavy elements' by next to nothing, and Bi's in Bi₂Se₃ by over half.", "The gradient at Gd is less sure than the known error says: in our tests on three metals, Gd's was 0.4 to 1.6 times the measured one.", "The gradients are those of the magnetic state, whose order, uneven filling of the orbitals or slight distortion can give a site a gradient or an asymmetry that the structure's symmetry forbids. Where it makes a site's atoms differ, the largest is given. An NQR line leaves out the hyperfine field of that order, which would split it.", "The remaining notes are on the crystal's structure and ground state.", "The gap in r²SCAN is typically 20 to 30% too narrow, by our tests.", "r²SCAN can choose the wrong magnetic order, or give one to a crystal that really has none."], "caution": "Some of these results are doubtful; see the notes after them.", "structure": {"cell": {"a": 17.426, "b": 3.998, "c": 8.376, "beta": 103.72}, "sites": [["Ag", "4i", 0.021, 0, 0.7112], ["Sr", "4i", 0.3673, 0, 0.9294], ["Gd", "4i", 0.3356, 0, 0.4124], ["S", "2a", 0, 0, 0], ["S", "2d", 0, 0.5, 0.5], ["S", "4i", 0.172, 0, 0.3599], ["S", "4i", 0.1797, 0, 0.8221]], "relaxed_in": "r²SCAN", "starting_structure": "a calculated one from the Open Quantum Materials Database"}, "values": {"sites": {"Ag": {"Vzz_1e21_V_per_m2": -6.51, "asymmetry": 0.06}, "Sr": {"Vzz_1e21_V_per_m2": 2.55, "asymmetry": 0.13, "isotope": "87Sr", "quadrupole_coupling_size_MHz": 18.8, "highest_NQR_line_MHz": 3.13}, "Gd": {"Vzz_1e21_V_per_m2": 1.72, "asymmetry": 0.82, "isotope": "155Gd", "quadrupole_coupling_size_MHz": 52.7, "highest_NQR_line_MHz": 29.1}, "S1": {"Vzz_1e21_V_per_m2": 8.75, "asymmetry": 0.05, "Vzz_axis": "towards a neighbouring Ag", "isotope": "33S", "quadrupole_coupling_size_MHz": 14.7, "highest_NQR_line_MHz": 7.34}, "S2": {"Vzz_1e21_V_per_m2": -6.13, "asymmetry": 0.0, "Vzz_axis": "along a", "isotope": "33S", "quadrupole_coupling_size_MHz": 10.3, "highest_NQR_line_MHz": 5.14}, "S3": {"Vzz_1e21_V_per_m2": -0.85, "asymmetry": 0.21, "Vzz_axis": "at 17° to its shortest bond (to Gd)", "isotope": "33S", "quadrupole_coupling_size_MHz": 1.43, "highest_NQR_line_MHz": 0.719}, "S4": {"Vzz_1e21_V_per_m2": 3.06, "asymmetry": 0.15, "Vzz_axis": "towards a neighbouring Ag", "isotope": "33S", "quadrupole_coupling_size_MHz": 5.13, "highest_NQR_line_MHz": 2.58}}}, "ground_state": {"method": "r²SCAN", "program": "dft", "energy_above_hull_meV_per_atom": 0, "magnetic_order": "antiferromagnetic"}, "notes_on_the_results": {"notes": ["By Löwdin's projections, S1's p orbital along the axis of Vzz holds 1.56 electrons, and the two across it 1.68 each on average; S2's p orbital along the axis of Vzz holds 1.66 electrons, and the two across it 1.63 each on average; S4's p orbital along the axis of Vzz holds 1.60 electrons, and the two across it 1.61 each on average. These counts move charge from anions to cations, so they compare only between sites with like neighbours, and to about 0.03 electron. In our tests an imbalance of under 0.2 electron followed the gradient poorly.", "Where the asymmetry is near 1, Vzz's sign and axis say little."]}, "run_times": {"this_property": ["r²SCAN single point with electric field gradients (12 atoms, 160 k-points, spin-polarised): 62 s on 16 vCPUs (Intel Xeon).", "r²SCAN single point (12 atoms, 160 k-points, spin-polarised): 2.3 min on 16 vCPUs (Intel Xeon).", "Together these used 54 vCPU-minutes."]}}